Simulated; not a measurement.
{"formula": "IrPS", "space_group": "Pca2_1", "property": "orbital make-up of the electronic states", "method": {"name": "r²SCAN, with Löwdin's projections of the states", "program": "our DFT code", "known_error": "In our tests on 61 crystals, our DFT code and VASP agreed within 0.05 eV on a centre and 1 point on a share nine times in ten, but another choice of orbitals often changes a share by 10 to 60% of itself, and typically moves a centre by 0.1 eV, or by 0.3 for an early metal's d and 0.7 for a metal's p."}, "notes": ["Our DFT code projects the states on free atoms' orbitals, made orthogonal by Löwdin's method, and our own script averages over energy, so counts and shares are approximate.", "A shell's centre is the mean energy of the middle 80% of its filled states, over all its element's atoms, and its marks are the means around their 10% and 90% points. Its count includes its share of the bonds, so a formally empty shell has one too.", "Energies are from the valence-band top, and states are counted down to −12 eV, or −17 for P 3p and S 3p. A shell may have gaps between its marks, so its centre is a mean and needn't be a level. Weight in a distant band can pull a mark far out, and the centre too.", "The shares of the highest filled and the lowest empty state are means over any states that are degenerate with them. Those within 0.3 eV can differ, since a flatter band nearby can outweigh that state.", "The rest of the states lies in shells that aren't named, such as most elements' outer s, or in no orbital, as between the atoms. Most metals' empty p shells aren't projected on, so their neighbours' counts and shares take in part of that weight.", "These states are calculated without spin–orbit coupling, which would split Ir 5d.", "The remaining notes are on the crystal's structure and ground state.", "The gap in r²SCAN is typically 20 to 30% too narrow, by our tests.", "With spin–orbit coupling a gap in r²SCAN is usually too narrow, so it needn't be nearer the real one than the gap without."], "values": {"filled_shells": {"Ir 5d": {"electrons_per_atom": 7.9, "centre_eV": -2.64, "lower_mark_eV": -6.0, "upper_mark_eV": -0.8}, "P 3p": {"electrons_per_atom": 3.3, "centre_eV": -3.96, "lower_mark_eV": -8.3, "upper_mark_eV": -0.8}, "S 3p": {"electrons_per_atom": 4.4, "centre_eV": -4.27, "lower_mark_eV": -7.6, "upper_mark_eV": -0.8}}, "shares_within_0.3_eV_of_the_valence_band_top_percent": {"S 3p": 36, "Ir 5d": 32, "P 3p": 26, "the rest": 7}, "shares_within_0.3_eV_of_the_conduction_band_bottom_percent": {"S 3p": 34, "P 3p": 26, "Ir 5d": 17, "the rest": 23}, "shares_of_the_highest_filled_state_percent": {"S 3p": 38, "Ir 5d": 29, "P 3p": 26, "the rest": 7}, "shares_of_the_lowest_empty_state_percent": {"S 3p": 38, "P 3p": 30, "Ir 5d": 10, "the rest": 22}}, "structure": {"cell": {"a": 5.666, "b": 5.691, "c": 5.652}, "sites": [["Ir", "4a", 0.008, 0.2417, 0], ["P", "4a", 0.112, 0.1337, 0.3848], ["S", "4a", 0.1095, 0.642, 0.105]], "relaxed_in": "r²SCAN", "starting_structure": "a calculated one from the Open Quantum Materials Database"}, "ground_state": {"method": "r²SCAN", "program": "our DFT code", "energy_above_hull_meV_per_atom": 0, "magnetic_order": "none"}, "run_times": {"this_property": ["Our DFT code, r²SCAN single point with density of states (12 atoms, 5×5×5 k-mesh, 10×10×10 k-mesh for the density of states): 33 s on 16 vCPUs (AMD EPYC)."]}}